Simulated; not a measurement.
{"formula": "Sc5HfRu6", "space_group": "Immm", "property": "plasma frequency and Fermi velocity", "method": {"name": "r²SCAN", "program": "The DFT code and BoltzTraP2 26.3.1", "known_error": "In our tests on 28 metals, its plasma frequencies missed the measured ones by 13% in the median and were mostly too high, most of all in the magnets Fe and FeSn, at 1.7 and 2.6 times the measured."}, "notes": ["BoltzTraP2 interpolated the bands from 9786 irreducible k-points. The sums over the Fermi surface are at 300 K, without spin–orbit coupling. The plasma frequency is Drude's, unscreened. All electrons are taken to have one mean free path λ, which isn't calculated. Correlations that make electrons heavier are left out."], "structure": {"cell": {"a": 4.524, "b": 6.396, "c": 13.567}, "sites": [["Sc", "2a", 0, 0, 0], ["Sc", "4i", 0, 0, 0.3319], ["Sc", "4j", 0.5, 0, 0.1662], ["Hf", "2d", 0.5, 0, 0.5], ["Ru", "4h", 0, 0.2466, 0.5], ["Ru", "8l", 0, 0.2519, 0.1654]], "relaxed_in": "r²SCAN", "starting_structure": "a calculated one from the Alexandria database"}, "values": {"plasma_frequency_eV": 6.31, "rms_fermi_velocity_1e5_m_per_s": 6.27, "resistivity_times_mean_free_path_1e-16_ohm_m2": 8.49, "lowest_plasma_frequency_eV": 6.02, "highest_plasma_frequency_eV": 6.83, "resistivity_times_mean_free_path_along_best_axis_1e-16_ohm_m2": 7.4, "resistivity_times_mean_free_path_along_worst_axis_1e-16_ohm_m2": 9.26}, "ground_state": {"method": "r²SCAN", "program": "dft", "energy_above_hull_meV_per_atom": 0, "magnetic_order": "none"}, "notes_on_the_results": {"notes": ["The plasma frequency is 6.83 eV along b, 6.06 along a and 6.02 along c, with a root mean square of 6.31. On their own k-mesh, these sums have 0.63 states per eV and atom at the Fermi level.", "The resistivity times λ is 7.40 × 10⁻¹⁶ Ω m² along b, 9.07 along c and 9.26 along a, with a harmonic mean of 8.49."]}, "run_times": {"this_property": ["r²SCAN single point with band energies, 22 runs (12 atoms, 240 k-points): from 11 s (bands at 77 k-points) to 39 s (bands at 1,087 k-points) on 16 vCPUs (AMD EPYC), summing to 10 min.", "BoltzTraP2, band interpolation and Boltzmann transport, 4 runs (12 atoms): from 8 s (10 bands, 454 irreducible k-points) to 17 s (10 bands, 1,178 irreducible k-points) on 4 vCPUs (AMD EPYC), summing to 45 s.", "BoltzTraP2, band interpolation and Boltzmann transport, 2 runs (12 atoms, 10 bands): 65 s (3,306 irreducible k-points) and 8.9 min (9,786 irreducible k-points) on 32 vCPUs (AMD EPYC).", "Together these used 8.1 vCPU-hours."]}}